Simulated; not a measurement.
{"step": "AlI3* → AlI2* + I*", "face": "RhAl(110)", "about": "Part of a network of reactions for the thermal atomic layer deposition of RhAl on itself. The slab was cut from the crystal at rev-vdW-DF2's lattice (a = 2.990 Å), and is 6.4 Å thick, with its lowest 50% of atoms held and Al and Rh outermost. In rev-vdW-DF2 it had the lowest surface energy of 8 endings of 5 low-index faces that aren't polar, each in its smallest cell, at chemical potentials midway between those of the film's equilibria with its two neighbouring solids. In rev-vdW-DF2's tests of this slab with Cl, CO and an adatom, a finer k-mesh than the energies' moved an energy of adsorption by up to 0.04 eV (2.3%), a wider cell (where the site was the same) by 0.009 eV (0.5%), and more held layers by 0.06 eV (3.7%), where the percentages are of those energies' mean size.", "method": "Plane-wave PAW DFT in our DFT code. rev-vdW-DF2 made the structures and vibrations, from starts that learned potentials proposed, and r²SCAN+rVV10, optB88-vdW and RPBE are single points on those structures. optB88-vdW is close kin to rev-vdW-DF2, so their agreement shows little, and RPBE has no dispersion, so it binds large fragments too weakly. A star marks what is adsorbed. Each fragment is alone in its cell on a clean face, where a film that grows is crowded and rough. Energies are electronic, with no zero-point energy unless they say so. The slab is Al32Rh32, with its lowest 32 atoms held, in a cell of 1.01 nm² by 25 Å, with a dipole correction. Its k-mesh is 2×2 shifted for structures and 3×3 for energies, which are extrapolated from a Gaussian smearing of 0.2 eV. Each energy had a search for lower electronic states. rev-vdW-DF2's also tested for a magnet, and the other methods have spin only where it found one. Wavenumbers are with the slab held still, so by the reduced mass the stretch of a bond to one of its atoms is too low, by up to about half where that atom is much the lighter. Reactants and products are each at their lowest found, and apart, from runs that aren't among those timed here. For a metal complex that any cycle doses, a whole silane, H2, O2, O3 and N2O, that is only among the forms in which it lands from the gas. Free molecules and solids were relaxed in rev-vdW-DF2 too, in cells and meshes of their own, and each method has one cutoff for them and the slab. Atoms count as bonded within 1.22 times the sum of their covalent radii plus 0.1 Å, and hollows of different stacking aren't told apart.", "search": "The learned potential PET-MAD began 18 scans and 40 guesses with the bonds half made, and refined the lowest, which it also tried at 24 other places. Another learned potential climbed from 32 copies of the lowest tops. DFT tried 3 of the lowest paths, and a lower one may exist. Moves between sites and conformers are taken to be faster than the step. One calculator jumped between all these structures, which is the likely cause of any warning on its trajectory's energy.", "known_errors": ["Against 15 barriers of small molecules on Ru, Rh, Ir and NiAl, derived from measurements (three are those of functionals that match molecular beams, one of them RPBE), the mean absolute error was 0.41 eV (46% of the mean size) in rev-vdW-DF2, 0.50 (55%) in r²SCAN+rVV10, 0.35 (39%) in optB88-vdW and 0.16 (18%) in RPBE. On average rev-vdW-DF2 put the 7 from the gas 0.56 eV (77%) too low, the 5 splittings on the surface 0.29 eV (31%) too low and the 3 recombinations 0.28 eV (22%) too high. In rev-vdW-DF2, 29 differences between them of over 0.2 eV (0.87 on average) were 58% off, and 86% had the right sign. So rev-vdW-DF2 missed our pass mark (0.2 eV and 25%, with differences under 50% off and 85% right in sign). RPBE met it. Trends between faces are barely tested. No measured case had a halogen, a precursor or a large ligand, or was on Mo or a silicide.", "In all 26 whole reactions that were checked against tabulated enthalpies (of metal halides, carbonyls and RuO₄), all four methods put the way from the gaseous precursor to the film too far uphill, by a mean 1.6 to 1.9 eV a molecule (47% to 57% of the mean size). Their spread doesn't show this error, and how it's shared among the steps is unknown.", "A random 162 steps were searched again on PET-MAD alone, about three times as hard and from another seed. In rev-vdW-DF2 its top was over 0.1 eV lower (about 14% of a typical barrier) in 24, and that much higher in 11. Only 10 of the lower ones were converged saddles that lead to the products, and those were at most 0.5 eV lower.", "As a test of the program alone, VASP made r²SCAN+rVV10 single points on the same structures for 1099 steps of smaller fragments without spin. Its barriers differed from our DFT code's by a mean 0.004 eV (0.6% of their mean size), and by at most 0.03."], "outcome": "On the lowest proposed path DFT found no saddle, and its start relaxed straight to the products. The top is no stationary point: DFT relaxed it with its reacting coordinates held where PET-MAD's path was highest, and with springs on any other bond within the adsorbate that was about to part. Its distances from the slab were held too, as a first relaxation slid away from that point or was otherwise unsound.", "top_above_the_reactants_eV": {"rev-vdW-DF2": -0.03, "r²SCAN+rVV10": -0.06, "optB88-vdW": -0.05, "RPBE": -0.2, "range": "0.17 eV, of values near zero (0.03 eV without RPBE)"}, "top_above_the_free_molecule_eV": {"rev-vdW-DF2": -3.1, "r²SCAN+rVV10": -3.39, "optB88-vdW": -3.04, "RPBE": -1.78, "range": "1.61 eV, 57% of their mean size (0.35 eV without RPBE)", "signs": "agree"}, "reaction_energy_eV": {"rev-vdW-DF2": -0.28, "r²SCAN+rVV10": -0.33, "optB88-vdW": -0.25, "RPBE": -0.51, "range": "0.26 eV, 76% of their mean size (0.08 eV without RPBE)", "signs": "agree"}, "rates": {"about": "By transition-state theory, at kT/h over the highest in free energy of the top and the two sides, with no tunnelling, diffusion or count of equivalent paths. Where two fragments meet, a constant is per site, and is to be multiplied by both coverages. The adsorbate's atoms vibrate harmonically on a rigid slab, with imaginary modes and those under 50 cm⁻¹ raised to that, which understates the entropy of what is loosely bound.", "°C": [200, 300, 400], "forward": {"rev-vdW-DF2_zero_point_change_to_the_top_eV": 0.0, "rev-vdW-DF2_prefactor_over_the_top_at_300_°C_per_s": "9.0e+11", "log10_rate_constant_per_s": {"rev-vdW-DF2": [12.3, 12.2, 12.2], "r²SCAN+rVV10": [12.6, 12.5, 12.4], "optB88-vdW": [12.5, 12.4, 12.3], "RPBE": [13.0, 13.1, 13.1], "range": [0.7, 0.9, 0.9], "range_without_RPBE": [0.3, 0.3, 0.2]}}, "backward": {"rev-vdW-DF2_zero_point_change_to_the_top_eV": 0.0, "rev-vdW-DF2_prefactor_over_the_top_at_300_°C_per_s": "9.1e+11", "log10_rate_constant_per_s": {"rev-vdW-DF2": [9.3, 9.8, 10.1], "r²SCAN+rVV10": [9.0, 9.5, 9.9], "optB88-vdW": [9.8, 10.2, 10.5], "RPBE": [7.6, 8.6, 9.4], "range": [2.2, 1.6, 1.1], "range_without_RPBE": [0.8, 0.7, 0.6]}}, "from_the_gas": {"about": "Of an ideal gas that is trapped at every collision, and then either leaves or takes this step, on 15 sites a nm².", "collisions_per_site_and_s_at_10_Pa": [4000.0, 3600.0, 3400.0], "log10_chance_per_collision": {"rev-vdW-DF2": [0.0, 0.0, 0.0], "r²SCAN+rVV10": [0.0, 0.0, 0.0], "optB88-vdW": [0.0, 0.0, 0.0], "RPBE": [0.0, 0.0, 0.0], "range": [0.0, 0.0, 0.0], "range_without_RPBE": [0.0, 0.0, 0.0]}}}, "in_rev-vdW-DF2": {"apart": {"AlI3*": "Al to 2 Al and 1 Rh; I to 1 Rh (×3)", "AlI2*": "Al to 2 Al and 1 Rh; I to 1 Rh", "I*": "I to 1 Al and 2 Rh"}, "along_the_path": {"top": {"eV_against_the_top_on_the_structures_mesh": 0.0, "parting_Al1–I2_Å": 2.88, "bonded": "Al to 1 Al and 1 Rh; I to 2 Al and 1 Rh; I to 1 Rh"}, "after": {"eV_against_the_top_on_the_structures_mesh": -0.19, "parting_Al1–I2_Å": 3.68, "bonded": "Al to 1 Al and 1 Rh; I to 1 Al and 2 Rh; I to 1 Rh"}}, "at_the_top": {"bonds_to_the_slab_Å": {"Al1–Rh(s)": [2.37], "Al1–Al(s)": [3.11], "I2–Rh(s)": [2.74], "I2–Al(s)": [3.2, 3.25], "I3–Rh(s)": [2.76]}, "own_bonds_Å": {"Al1–I2": 2.88, "Al1–I3": 2.74, "Al1–I4": 2.5}, "bader_charge_e": 0.25, "bader_charges_e": {"Al1": 1.85, "I2": -0.43, "I3": -0.47, "I4": -0.7}, "work_function_eV": {"clean": 5.05, "with_it": 5.2}, "d_band_centre_of_the_bonded_atoms_when_clean_eV": -1.61, "largest_move_of_a_slab_atom_Å": 0.14, "wavenumbers_cm-1": "6 17 24 35 52 67 95 99 107 172 234 401", "structure_Å": "Al1 0.00 0.00 2.14; I2 -2.24 1.78 2.47; I3 -1.29 -2.36 2.67; I4 1.45 0.57 4.11; Al(s) -2.10 -0.15 -0.14; Rh(s) 0.50 -0.14 -0.16; Al(s) -0.35 2.28 -0.06; Rh(s) -2.98 2.30 -0.11; Rh(s) -1.22 -2.59 -0.08"}}, "notes": ["Another path has a saddle in rev-vdW-DF2, at +0.12 eV from this top.", "In rev-vdW-DF2, r²SCAN+rVV10, optB88-vdW, RPBE the top lies below the reactants or the products, so the barrier is only the rise to the higher of those."], "doubts": ["Some of these results are doubtful; see the notes after them."], "notes_on_the_results": {"doubts": ["AlI2* has a pose 0.26 eV lower in rev-vdW-DF2 that counts as broken, though its Al–I distance is only 3.53 Å, so its energy depends on where a bond is taken to end.", "On PET-MAD the molecule broke as it landed in 93 of 112 tries, so it probably also has a faster way to split than this one."]}, "run_times": ["a search for a fragment's poses with the learned potential PET-MAD (68 atoms): 393 s on 16 vCPUs (AMD EPYC).", "a search for a step's saddles with the learned potential PET-MAD (68 atoms): 464 s on 16 vCPUs (Intel Xeon).", "rev-vdW-DF2 search for a saddle and its ends in our DFT code, with the learned potential PET-MAD choosing the steps, 3 runs (68 atoms): 201 to 557 s each on 16 vCPUs (AMD EPYC, Intel Xeon).", "rev-vdW-DF2 relaxation of a slab in our DFT code (64 atoms): 21 s on 16 vCPUs (AMD EPYC).", "rev-vdW-DF2 single point on a slab in our DFT code, with a search for lower electronic states, 3 runs (64 to 68 atoms): 12 to 281 s each on 16 vCPUs (AMD EPYC, Intel Xeon).", "r²SCAN+rVV10 single point on a slab in our DFT code, with a search for lower electronic states, 2 runs (64 to 68 atoms): 72 to 140 s each on 16 vCPUs (AMD EPYC, Intel Xeon).", "optB88-vdW single point on a slab in our DFT code, with a search for lower electronic states, 2 runs (64 to 68 atoms): 21 to 49 s each on 16 vCPUs (AMD EPYC, Intel Xeon).", "RPBE single point on a slab in our DFT code, with a search for lower electronic states, 2 runs (64 to 68 atoms): 18 to 23 s each on 16 vCPUs (AMD EPYC).", "searches for saddles and their ends with a learned potential, and not DFT (68 atoms): 27 s on one shared H100.", "rev-vdW-DF2 relaxation of a held top in our DFT code, with the learned potential PET-MAD choosing the steps (68 atoms): 107 s on 16 vCPUs (Intel Xeon).", "rev-vdW-DF2 force constants of an adsorbate by finite differences in our DFT code (68 atoms): 200 s on 16 vCPUs (AMD EPYC)."]}